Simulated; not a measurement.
{"reaction": "SnBr2 → SnBr + Br", "what": "Loss of Br from tin dibromide as a radical, in the gas", "about": "Each species is calculated as one uncharged molecule in vacuum, in its lowest form found, whatever its form in a real solid, liquid or vapour. Molecules are chosen to fill series, and some have never been made.", "series": ["Loss of Br from MBr2 as a radical, in the gas", "Loss of X from SnX2 as a radical, in the gas", "Loss of Br from SnBrₙ as a radical, in the gas"], "method": {"program": "The DFT code, in Gaussian basis sets, with all electrons and scalar relativity (X2C).", "structures": "Shapes, conformers and spins were searched with the learned potential OrbMol-v2. The lowest few of each spin were then relaxed in PBE0-D3(BJ), which also gave the harmonic vibrations. That used x2c-TZVPPall on C and H, and the energies' basis on other atoms.", "energies": "Single points on those structures, each with a search for lower electronic states, in x2c-TZVPPall (quadruple zeta from K on) with added diffuse functions, and with no counterpoise correction. Open shells are unrestricted, and so is a singlet where that lowers it. Each species has the spin that is lowest in ωB97M-V, which is the main method. ωB97M(2) is a double hybrid.", "CCSD(T)": "On restricted Hartree–Fock orbitals, in x2c-TZVPPall, plus MP2's change on going to x2c-QZVPPall with added diffuse functions. Hf to Hg instead have cc-pwCVTZ-PP and cc-pwCVQZ-PP, with core potentials. The valence is correlated, with any shells just under it, and the rest is frozen. It isn't extrapolated to a complete basis.", "thermal_terms": "An ideal gas at 1 bar, of rigid rotors with PBE0-D3(BJ)'s unscaled harmonic vibrations. The entropy of modes under about 100 cm⁻¹ is damped by Grimme's formula. Only one conformer counts, so entropies and free energies of floppy molecules are rough. All the methods share these terms, and the spin–orbit shift.", "charges_and_bond_orders": "Intrinsic charges and spin populations come from the DFT code's own form of intrinsic atomic orbitals, and bond orders are Wiberg–Mayer indices in similar orbitals.", "spin_orbit_coupling": "Its shift is that of self-consistent two-component PBE0, in a triple-zeta basis with spin–orbit core potentials on heavy atoms. A light degenerate radical has its first-order lowering instead, and a free F, Cl or Br atom has its hydride's shift plus that lowering (an atom's from the DFT code's built-in PBE atom)."}, "check_against_measurements": "On 36 measured main-group bond enthalpies (nearly all to H, halogens or alkyls, and none of them to Ga or In), ωB97M-V is off by a mean of 10 kJ/mol (3.1%), and passes the marks that were set beforehand. Its changes between like molecules are 18% off, and 40 of the 40 clear ones have the right sign. The other methods' mean errors are PBE0-D3(BJ) 4.7% on 39, r²SCAN-D4 5.4% on 39, ωB97M(2) 3.3%, CCSD(T) 3.3% on 38. Cases that the two ωB97M functionals were probably fitted to don't count for those.", "check_of_the_search": "Of 139 random reactions that were searched again, with 2.5 times the effort and other random starts, 0 of 263 species and 2 of 32 saddles came out over 4 kJ/mol lower. The largest fall in a barrier was 41 kJ/mol (13%). The reaction enthalpies moved by a mean of 0.1 kJ/mol (0.04%). That leaves out 1 whose repeat hadn't ended.", "doubts": ["SnBr has a degenerate ground state, whose spin–orbit lowering (about 14 kJ/mol to first order) is treated only roughly, and may be missed in part or wholly. Every method shares that error."], "products_less_reactants": {"enthalpy_at_298_K_kJ_per_mol": {"ωB97M-V": 310.7, "PBE0-D3(BJ)": 323.6, "r²SCAN-D4": 328.3, "ωB97M(2)": 322.3, "CCSD(T)": 318.3}, "agreement": "The 5 values agree on its sign. They span 18 kJ/mol, or 6% of ωB97M-V's.", "its_parts_kJ_per_mol": {"ωB97M-V electronic energy": 343.3, "spin–orbit shift": -32.4, "PBE0-D3(BJ) zero-point energy": -1.9, "heating to 298 K": 1.6}, "PBE0-D3(BJ)_entropy_at_298_K_J_per_mol_K": 113, "ωB97M-V_Gibbs_energy_at_1_bar_kJ_per_mol": {"298 K": 277, "500 K": 253, "700 K": 229}, "D3(BJ)_dispersion's_part_of_PBE0's_value_kJ_per_mol": 6.0}, "the_broken_bond_in_PBE0-D3(BJ)": {"ligand": "Br", "distances_Å": {"Sn–Br": 2.515}, "bond_order": 1.02, "relaxed_force_constant_N_per_m": 163, "ligand's_intrinsic_charge_e": -0.33, "ligand's_Bader_charge_e": -0.55, "electronic_energy_to_part_the_unrelaxed_fragments_kJ_per_mol": 355, "their_relaxation_afterwards_kJ_per_mol": {"the rest": 0, "the ligand": 0}}, "ceilings_on_the_rate": {"method": "A rough ceiling, as no path was searched: the equilibrium constant, times the rate at which the two products would rejoin if every collision of hard spheres 5 Å across did so, and at most kT/h. A barrier to rejoining, a change of spin or the need to line up makes the real rate lower, perhaps by powers of ten. It's the forward rate alone, in the high-pressure limit, so a small molecule at a reactor's pressure can be far slower, and a surface far faster. The rates aren't checked against measurements, and an error of 10 kJ/mol changes one 8-fold at 300 °C. The methods share their entropies, whose error can be tenfold too, and isn't in the spread.", "200 °C": {"log10_of_the_rate_per_s": {"ωB97M-V": -18.6, "PBE0-D3(BJ)": -20.0, "r²SCAN-D4": -20.5, "ωB97M(2)": -19.9, "CCSD(T)": -19.4}, "spread_across_methods_in_powers_of_ten": 1.9, "in_ωB97M-V": {"set_by": "the products' parting", "ΔH_kJ_per_mol": 311, "log10_of_the_prefactor_of_exp(−ΔH/RT)_per_s": 15.7}}, "300 °C": {"log10_of_the_rate_per_s": {"ωB97M-V": -12.6, "PBE0-D3(BJ)": -13.8, "r²SCAN-D4": -14.2, "ωB97M(2)": -13.7, "CCSD(T)": -13.3}, "spread_across_methods_in_powers_of_ten": 1.6, "in_ωB97M-V": {"set_by": "the products' parting", "ΔH_kJ_per_mol": 311, "log10_of_the_prefactor_of_exp(−ΔH/RT)_per_s": 15.7}}, "400 °C": {"log10_of_the_rate_per_s": {"ωB97M-V": -8.4, "PBE0-D3(BJ)": -9.4, "r²SCAN-D4": -9.8, "ωB97M(2)": -9.3, "CCSD(T)": -9.0}, "spread_across_methods_in_powers_of_ten": 1.4, "in_ωB97M-V": {"set_by": "the products' parting", "ΔH_kJ_per_mol": 311, "log10_of_the_prefactor_of_exp(−ΔH/RT)_per_s": 15.7}}}, "species": [{"species": "SnBr2", "name": "tin dibromide", "formula": "Br2Sn", "spin": "singlet", "spins_tried": ["singlet", "triplet"], "starts_relaxed": {"by the learned potential": 14, "by DFT, until clearly higher": 6}, "in_PBE0-D3(BJ)": {"bonds_to_the_centre": [{"ligand": "Br", "count": 2, "distances_Å": {"Sn–Br": 2.515}, "bond_order": 1.02, "relaxed_force_constant_N_per_m": 163, "ligand's_intrinsic_charge_e": -0.33}], "angles_degrees": {"Br–Sn–Br": [99]}, "centre's_charge_e": {"intrinsic": 0.65, "Bader": 1.09}, "dipole_moment_D": 2.89, "highest_filled_level_eV": -7.69, "orbital_gap_eV": 4.48, "zero_point_energy_kJ_per_mol": 3.4, "entropy_at_298_K_J_per_mol_K": 326, "strongest_harmonic_infrared_bands_[cm⁻¹,km/mol]": [[241, 82]], "atoms_Å": "Sn 0.000 0.000 0.000; Br -2.287 -0.968 0.400; Br 0.927 -1.776 -1.520"}}, {"species": "SnBr", "name": "tin monobromide", "formula": "BrSn", "spin": "doublet", "⟨S²⟩_in_ωB97M-V": 0.753, "spins_tried": ["doublet", "quartet"], "starts_relaxed": {"by the learned potential": 18, "by DFT, until clearly higher": 2}, "in_PBE0-D3(BJ)": {"bonds_to_the_centre": [{"ligand": "Br", "count": 1, "distances_Å": {"Sn–Br": 2.514}, "bond_order": 1.1, "relaxed_force_constant_N_per_m": 167, "ligand's_intrinsic_charge_e": -0.32}], "centre's_charge_e": {"intrinsic": 0.32, "Bader": 0.56}, "centre's_intrinsic_spin_population": 0.97, "dipole_moment_D": 2.39, "highest_filled_level_eV": -5.0, "orbital_gap_eV": 1.8, "zero_point_energy_kJ_per_mol": 1.5, "entropy_at_298_K_J_per_mol_K": 265, "strongest_harmonic_infrared_bands_[cm⁻¹,km/mol]": [[243, 34]], "atoms_Å": "Sn 0.000 0.000 0.000; Br -0.222 -2.490 0.266"}}, {"species": "Br", "name": "bromine atom", "formula": "Br", "smiles": "[Br]", "spin": "doublet", "⟨S²⟩_in_ωB97M-V": 0.752}], "run_times": ["search over shapes, conformers and spins, with the learned potential OrbMol-v2, 2 runs (2 to 3 atoms): 12 to 13 s each on 4 vCPUs (AMD EPYC).", "PBE0-D3(BJ) relaxations and vibrations, in the DFT code, 3 runs (1 to 3 atoms): 7 to 282 s each on 4 vCPUs (AMD EPYC, Intel Xeon).", "single points in four functionals, with PBE0's charges and bond orders, in the DFT code, 3 runs (1 to 3 atoms): 12 to 41 s each on 4 vCPUs (AMD EPYC, Intel Xeon).", "PBE0 single points without and with spin–orbit coupling, in the DFT code, 3 runs (2 to 3 atoms): 3 to 11 s each on 4 vCPUs (AMD EPYC).", "CCSD(T) in a triple-zeta basis, and MP2 in a quadruple-zeta one, in the DFT code (3 atoms): 10 s on 8 vCPUs (AMD EPYC).", "CCSD(T) in a triple-zeta basis, and MP2 in a quadruple-zeta one, in the DFT code, 2 runs (1 to 2 atoms): 4 to 15 s each on 4 vCPUs (AMD EPYC).", "PBE0-D3(BJ) single points of the two unrelaxed fragments, in the DFT code (2 atoms): 12 s on 4 vCPUs (AMD EPYC)."]}